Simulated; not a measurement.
{"formula": "C8H18BBr2NO2", "space_group": "P-1", "property": "electric field gradients and quadrupole couplings", "method": {"name": "r²SCAN+rVV10", "program": "dft", "known_error": "In our tests on 74 crystals, 83 quadrupole couplings of various elements lay typically 10% from the measured ones, and within 25% four times in five, though small ones can be far off."}, "notes": ["The gradients are for atoms at rest. Vzz is the tensor's principal value of largest size. A coupling is the size of eQVzz/h, for the isotope's tabulated quadrupole moment Q (Stone, IAEA, INDC(NDS)-0833, 2021). A site's number counts its element's sites in the structure's order.", "Our tests had no ²H, and no ¹⁴N in a molecule. Where water or a CH₃, NH₃ or NH₄ group turns, a measured coupling is an average, and can be far smaller.", "The remaining notes are on the crystal's structure and ground state.", "In a crystal of molecules, the gap in r²SCAN+rVV10 was typically 35 to 45% narrower than by G₀W₀ in our tests."], "caution": "Some of these results are doubtful; see the notes after them.", "structure": {"cell": {"a": 6.763, "b": 9.392, "c": 10.38, "alpha": 103.44, "beta": 101.34, "gamma": 99.28}, "sites": [["C", "2i", 0.0787, 0.1123, 0.3834], ["C", "2i", 0.0566, 0.6991, 0.7293], ["C", "2i", 0.1188, 0.2199, 0.2974], ["C", "2i", 0.2635, 0.0464, 0.7], ["C", "2i", 0.2473, 0.6202, 0.0916], ["C", "2i", 0.2787, 0.8876, 0.1388], ["C", "2i", 0.3248, 0.331, 0.3656], ["C", "2i", 0.3269, 0.7711, 0.3256], ["H", "2i", -0.017, 0.8384, 0.5312], ["H", "2i", 0.0232, 0.6243, 0.7924], ["H", "2i", 0.0749, 0.6308, 0.6331], ["H", "2i", 0.0851, 0.6136, 0.0923], ["H", "2i", 0.1304, 0.1521, 0.1989], ["H", "2i", 0.1161, 0.8697, 0.1399], ["H", "2i", 0.1616, 0.7598, 0.3163], ["H", "2i", 0.2047, 0.7764, 0.7813], ["H", "2i", 0.2198, 0.0774, 0.4222], ["H", "2i", 0.3207, 0.4006, 0.465], ["H", "2i", 0.2695, 0.6151, -0.0101], ["H", "2i", 0.2964, 0.8806, 0.0359], ["H", "2i", 0.3023, 0.5293, 0.1256], ["H", "2i", 0.3596, 0.405, 0.3022], ["H", "2i", 0.3628, 0.9957, 0.2073], ["H", "2i", 0.3784, 0.6783, 0.3581], ["H", "2i", 0.4109, 0.877, 0.3974], ["H", "2i", 0.4522, 0.2734, 0.3809], ["B", "2i", 0.3915, 0.2063, 0.8052], ["O", "2i", 0.0624, 0.026, 0.6998], ["O", "2i", 0.3328, 0.954, 0.6289], ["N", "2i", 0.3664, 0.7671, 0.1874], ["Br", "2i", 0.2778, 0.3742, 0.7442], ["Br", "2i", 0.346, 0.2098, 0.9945]], "relaxed_in": "r²SCAN+rVV10", "starting_structure": "a measured one from the Crystallography Open Database"}, "values": {"sites": {"C1": {"Vzz_1e21_V_per_m2": 4.86, "asymmetry": 0.16}, "C2": {"Vzz_1e21_V_per_m2": 0.45, "asymmetry": 0.39}, "C3": {"Vzz_1e21_V_per_m2": -0.52, "asymmetry": 0.7}, "C4": {"Vzz_1e21_V_per_m2": -4.5, "asymmetry": 0.83}, "C5": {"Vzz_1e21_V_per_m2": 3.87, "asymmetry": 0.09}, "C6": {"Vzz_1e21_V_per_m2": 4.16, "asymmetry": 0.02}, "C7": {"Vzz_1e21_V_per_m2": 0.59, "asymmetry": 0.04}, "C8": {"Vzz_1e21_V_per_m2": 4.19, "asymmetry": 0.1}, "H1": {"Vzz_1e21_V_per_m2": 2.68, "asymmetry": 0.07, "isotope": "2H", "quadrupole_coupling_size_MHz": 0.185, "highest_NQR_line_MHz": 0.142}, "H2": {"Vzz_1e21_V_per_m2": 2.82, "asymmetry": 0.02, "isotope": "2H", "quadrupole_coupling_size_MHz": 0.195, "highest_NQR_line_MHz": 0.147}, "H3": {"Vzz_1e21_V_per_m2": 2.78, "asymmetry": 0.03, "isotope": "2H", "quadrupole_coupling_size_MHz": 0.192, "highest_NQR_line_MHz": 0.145}, "H4": {"Vzz_1e21_V_per_m2": 2.7, "asymmetry": 0.09, "isotope": "2H", "quadrupole_coupling_size_MHz": 0.187, "highest_NQR_line_MHz": 0.145}, "H5": {"Vzz_1e21_V_per_m2": 2.68, "asymmetry": 0.01, "isotope": "2H", "quadrupole_coupling_size_MHz": 0.185, "highest_NQR_line_MHz": 0.14}, "H6": {"Vzz_1e21_V_per_m2": 2.67, "asymmetry": 0.1, "isotope": "2H", "quadrupole_coupling_size_MHz": 0.185, "highest_NQR_line_MHz": 0.143}, "H7": {"Vzz_1e21_V_per_m2": 2.69, "asymmetry": 0.09, "isotope": "2H", "quadrupole_coupling_size_MHz": 0.186, "highest_NQR_line_MHz": 0.144}, "H8": {"Vzz_1e21_V_per_m2": 2.8, "asymmetry": 0.02, "isotope": "2H", "quadrupole_coupling_size_MHz": 0.194, "highest_NQR_line_MHz": 0.146}, "H9": {"Vzz_1e21_V_per_m2": 2.7, "asymmetry": 0.08, "isotope": "2H", "quadrupole_coupling_size_MHz": 0.186, "highest_NQR_line_MHz": 0.144}, "H10": {"Vzz_1e21_V_per_m2": 2.77, "asymmetry": 0.03, "isotope": "2H", "quadrupole_coupling_size_MHz": 0.191, "highest_NQR_line_MHz": 0.145}, "H11": {"Vzz_1e21_V_per_m2": 2.72, "asymmetry": 0.08, "isotope": "2H", "quadrupole_coupling_size_MHz": 0.188, "highest_NQR_line_MHz": 0.145}, "H12": {"Vzz_1e21_V_per_m2": 2.77, "asymmetry": 0.08, "isotope": "2H", "quadrupole_coupling_size_MHz": 0.191, "highest_NQR_line_MHz": 0.147}, "H13": {"Vzz_1e21_V_per_m2": 2.74, "asymmetry": 0.08, "isotope": "2H", "quadrupole_coupling_size_MHz": 0.189, "highest_NQR_line_MHz": 0.146}, "H14": {"Vzz_1e21_V_per_m2": 2.82, "asymmetry": 0.02, "isotope": "2H", "quadrupole_coupling_size_MHz": 0.195, "highest_NQR_line_MHz": 0.148}, "H15": {"Vzz_1e21_V_per_m2": 2.73, "asymmetry": 0.07, "isotope": "2H", "quadrupole_coupling_size_MHz": 0.189, "highest_NQR_line_MHz": 0.145}, "H16": {"Vzz_1e21_V_per_m2": 2.77, "asymmetry": 0.08, "isotope": "2H", "quadrupole_coupling_size_MHz": 0.191, "highest_NQR_line_MHz": 0.147}, "H17": {"Vzz_1e21_V_per_m2": 2.75, "asymmetry": 0.05, "isotope": "2H", "quadrupole_coupling_size_MHz": 0.19, "highest_NQR_line_MHz": 0.145}, "H18": {"Vzz_1e21_V_per_m2": 2.74, "asymmetry": 0.03, "isotope": "2H", "quadrupole_coupling_size_MHz": 0.189, "highest_NQR_line_MHz": 0.143}, "B": {"Vzz_1e21_V_per_m2": -1.55, "asymmetry": 0.35, "isotope": "11B", "quadrupole_coupling_size_MHz": 1.52, "highest_NQR_line_MHz": 0.777}, "O1": {"Vzz_1e21_V_per_m2": 15.6, "asymmetry": 0.26, "isotope": "17O", "quadrupole_coupling_size_MHz": 9.64, "highest_NQR_line_MHz": 2.86}, "O2": {"Vzz_1e21_V_per_m2": -14.6, "asymmetry": 0.03, "isotope": "17O", "quadrupole_coupling_size_MHz": 9.04, "highest_NQR_line_MHz": 2.71}, "N": {"Vzz_1e21_V_per_m2": -2.95, "asymmetry": 0.01, "isotope": "14N", "quadrupole_coupling_size_MHz": 1.46, "highest_NQR_line_MHz": 1.1}, "Br1": {"Vzz_1e21_V_per_m2": 46.5, "asymmetry": 0.04, "Vzz_axis": "towards a neighbouring B", "isotope": "79Br", "quadrupole_coupling_size_MHz": 347, "highest_NQR_line_MHz": 174}, "Br2": {"Vzz_1e21_V_per_m2": 46.9, "asymmetry": 0.04, "Vzz_axis": "towards a neighbouring B", "isotope": "79Br", "quadrupole_coupling_size_MHz": 350, "highest_NQR_line_MHz": 175}}}, "ground_state": {"method": "r²SCAN+rVV10", "program": "dft", "energy_above_hull_meV_per_atom": 169, "magnetic_order": "none"}, "notes_on_the_results": {"notes": ["By Löwdin's projections, Br1's p orbital along the axis of Vzz holds 1.43 electrons, and the two across it 1.92 each on average; Br2's p orbital along the axis of Vzz holds 1.43 electrons, and the two across it 1.93 each on average. These counts move charge from anions to cations, so they compare only between sites with like neighbours, and to about 0.03 electron. In our tests such counts followed large changes of a gradient, but not always those of about 10%.", "Where the asymmetry is near 1, Vzz's sign and axis say little.", "The remaining notes are on the crystal's structure and ground state.", "Its volume ends 7% smaller than in the measured structure from which it began. The calculation leaves out thermal and zero-point expansion."]}, "run_times": {"this_property": ["r²SCAN+rVV10 single point with electric field gradients (64 atoms, 72 k-points): 28 s on 16 vCPUs (Intel Xeon).", "r²SCAN+rVV10 single point (64 atoms, 72 k-points): 38 s on 16 vCPUs (AMD EPYC).", "Together these used 18 vCPU-minutes."]}}